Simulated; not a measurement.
{"formula": "LaFe2AsN", "space_group": "Cmcm", "property": "vacancy", "of": {"defect": "Fe vacancy", "charge": 0}, "method": {"name": "r²SCAN supercell, relaxed in a fixed cell", "program": "dft", "known_error": "In 25 pure metals the vacancy's energy was 0.3 eV from the measured one on average and up to 1.1 eV off; no alloy or metallic compound was checked, and of magnetic compounds only two oxides, whose O vacancies were 0.3 and 0.9 eV too high."}, "notes": ["It is in an antiferromagnetic supercell of 80 atoms that repeats every 10.5 Å.", "In the compound the chemical potential of Fe is at most its element's, and wherever it is lower, the vacancy costs less by as much.", "The remaining notes are on the crystal's structure and ground state.", "r²SCAN can give a metal moments that are too large, or that the real one lacks, and can choose the wrong order."], "structure": {"cell": {"a": 3.733, "b": 11.124, "c": 7.448}, "sites": [["La", "4c", 0, 0.4615, 0.25], ["Fe", "8f", 0, 0.1702, 0.0452], ["As", "4c", 0, 0.7333, 0.25], ["N", "4a", 0, 0, 0]], "relaxed_in": "r²SCAN", "starting_structure": "a calculated one from the Materials Project"}, "values": {"formation_energy_with_its_atom_put_in_its_element_eV": 0.2, "the_same_with_no_atom_moved_eV": 0.66, "element_as": "ferromagnetic bcc Fe (space group Im-3m)", "change_of_net_moment_muB": 2.9}, "ground_state": {"method": "r²SCAN", "program": "dft", "energy_above_hull_meV_per_atom": 3, "magnetic_order": "antiferromagnetic"}, "notes_on_the_results": {"notes": ["Relaxing moves the nearest atom, N, by 0.23 Å outwards.", "A learned potential (PET-OMat) gave DFT its first guess, and found no other low minimum by pushing the atoms around this vacancy."]}, "run_times": {"this_property": ["The learned potential PET-OMat, relaxations of a supercell with a vacancy (79 atoms, 1 defect position): 50 s on 16 vCPUs (Intel Xeon).", "r²SCAN relaxation in a fixed cell, 2 runs (16 k-points, spin-polarised): 2.8 min (80 atoms, 5 steps) and 3.7 min (79 atoms, 6 steps) on 16 vCPUs (AMD EPYC).", "r²SCAN single point, 3 runs (spin-polarised): from 37 s (20 atoms, 512 k-points) to 10 min (79 atoms, 128 k-points) on 16 vCPUs (AMD EPYC), summing to 12 min.", "r²SCAN single point (20 atoms, 64 k-points, spin-polarised): 28 s on 4 vCPUs (AMD EPYC).", "Together these used 5.3 vCPU-hours.", "Its runs, timed or not, include those on the perfect crystal, but not any shared ones behind its element's energy."]}}